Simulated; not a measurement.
{"formula": "Rb2SnCl2F2", "space_group": "I4/mmm", "property": "relaxed structure and formation energy", "method": {"name": "r²SCAN+rVV10", "program": "dft"}, "notes": ["A learned potential took the relaxation's first steps, and DFT finished it. No distortion of lower symmetry was looked for, except any that an order of spins or orbitals brings, so the crystal may be unstable against one.", "The values with spin–orbit coupling rest on a further run, with no atom moved. All the others leave it out.", "The hull is built from a list of measured and predicted phases of these elements, in the same method. Most of those were relaxed by a learned potential and then loosely by DFT, which in a few left the potential's cell as it was.", "The formation energy is relative to bcc Rb, grey Sn, Cl₂ molecules and F₂ molecules.", "Our list of phases has no other structure of this formula, so none was compared.", "The gap of a halide in r²SCAN+rVV10 is typically 25 to 35% too narrow, by our tests.", "With spin–orbit coupling a gap in r²SCAN+rVV10 is usually too narrow, so it needn't be nearer the real one than the gap without."], "structure": {"cell": {"a": 4.672, "c": 16.606}, "sites": [["Rb", "4e", 0, 0, 0.3675], ["Sn", "2a", 0, 0, 0], ["Cl", "4e", 0, 0, 0.1714], ["F", "4c", 0, 0.5, 0]], "relaxed_in": "r²SCAN+rVV10", "before_relaxation": {"source": "a calculated one from the Alexandria database", "space_group": "I4/mmm", "cell": {"a": 4.766, "c": 17.201}, "sites": [["Rb", "4e", 0, 0, 0.3631], ["Sn", "2a", 0, 0, 0], ["Cl", "4e", 0, 0, 0.168], ["F", "4c", 0, 0.5, 0]]}}, "values": {"formation_energy_eV_per_atom": -2.296, "energy_above_hull_meV_per_atom": 72, "cohesive_energy_eV_per_atom": 3.66, "band_gap_eV": 2.56, "gap_is_direct": true, "least_direct_gap_eV": 2.56, "density_g_per_cm3": 3.65, "volume_Å3_per_atom": 25.89, "magnetic_order": "none", "formation_energy_with_spin_orbit_eV_per_atom": -2.291, "band_gap_with_spin_orbit_eV": 2.41, "least_direct_gap_with_spin_orbit_eV": 2.41, "dimensions_of_bonding": 3, "is_polar": false, "nearest_neighbours_Å": {"Sn–F": 2.34, "Sn–Cl": 2.85, "Rb–F": 3.21}, "neighbours": {"Rb": "4 F at 3.21 Å and 5 Cl (1 at 3.25 and 4 at 3.37 Å)", "Sn": "4 F at 2.34 Å and 2 Cl at 2.85 Å [SnF₄Cl₂ octahedron]", "Cl": "1 Sn at 2.85 Å and 5 Rb (1 at 3.25 and 4 at 3.37 Å)", "F": "2 Sn at 2.34 Å (180° apart) and 4 Rb at 3.21 Å"}, "shortest_distances_of_other_pairs_Å": {"Rb–Sn": 3.97}, "lowest_mixture_of_other_formulas": [{"formula": "Rb3SnCl5", "space_group": "Pnma", "share_of_atoms": 0.429, "formation_energy_eV_per_atom": -1.968, "structure_is_by_analogy": true}, {"formula": "Rb2SnF6", "space_group": "P-3m1", "share_of_atoms": 0.429, "formation_energy_eV_per_atom": -3.051, "structure_is_from": "the Materials Project"}, {"formula": "RbCl", "space_group": "Pm-3m", "share_of_atoms": 0.095, "formation_energy_eV_per_atom": -2.282, "structure_is_from": "the Materials Project"}, {"formula": "Sn", "share_of_atoms": 0.048}], "energy_above_that_mixture_meV_per_atom": 72}, "notes_on_the_results": {"notes": ["Through its 2 Cl and 4 F, Sn shares corners with 4 Sn (Sn–F–Sn 180°). That count leaves out Rb.", "The RbCl in the mixture lies 5 meV per atom below its usual form, which is in space group Fm-3m (COD 9009736).", "No moments survive from a start with parallel spins.", "The band gap is direct, at the zone-boundary point k = (0.5, 0.5, 0). The valence bands are as high at the zone-boundary point k = (0.5, 0.5, 0.5), to within 0.01 eV. Here k is in the reciprocal axes of the conventional cell."], "on_the_method": {"known_error": "On compounds with a large volume per atom in our tests, it missed measured formation enthalpies by 0.06 eV per atom and volumes by 1.7% on average. Its competing phases and elements may have used any of our builds. Put on one zero, their energies agreed within 0.13 meV per atom in nine of ten, but about one magnetic run in fifty ended in another state."}}, "run_times": {"relaxation_and_ground_state": ["The learned potential PET-MAD, first guess at the structure, which DFT may not use (7 atoms): 14 s on 4 vCPUs (AMD EPYC).", "r²SCAN+rVV10 single point, 3 runs (7 atoms): from 7 s (36 k-points) to 13 s (75 k-points, spin-polarised) on 4 vCPUs (Intel Xeon), summing to 30 s.", "r²SCAN+rVV10 relaxation (7 atoms, 75 k-points, 6 steps): 14 s on 4 vCPUs (Intel Xeon).", "r²SCAN+rVV10 single point with band energies, 2 runs (7 atoms, 75 k-points): 7 s (bands at 7 k-points) and 12 s (bands at 56 k-points) on 4 vCPUs (Intel Xeon).", "r²SCAN+rVV10+SOC single point with band energies (7 atoms, 36 k-points, bands at 11 k-points): 13 s on 4 vCPUs (Intel Xeon).", "r²SCAN+rVV10+SOC single point with band energies (7 atoms, 36 k-points, with a search for the band edges over many further k-points): 7 s on 16 vCPUs (Intel Xeon).", "Together these used 7.9 vCPU-minutes."]}}